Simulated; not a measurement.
{"fragment": "SiHF2", "formula": "SiHF2", "face": "Mo(111)", "about": "Part of a network of reactions for the thermal atomic layer deposition of Mo on itself. The slab was cut from the crystal at rev-vdW-DF2's lattice (a = 3.149 Å), and is 9.7 Å thick, with its lowest 50% of atoms held. In rev-vdW-DF2 its surface energy is 8% above that of the lowest face that was tried, (110). In rev-vdW-DF2's tests of this slab with Cl, CO and an adatom, a finer k-mesh than the energies' moved an energy of adsorption by up to 0.03 eV (1.5%), a wider cell (where the site was the same) by 0.010 eV (0.6%), and more held layers by 0.06 eV (3.7%), where the percentages are of those energies' mean size.", "method": "Plane-wave PAW DFT. rev-vdW-DF2 made the structures and vibrations, from starts that learned potentials proposed, and r²SCAN+rVV10, optB88-vdW and RPBE are single points on those structures. optB88-vdW is close kin to rev-vdW-DF2, so their agreement shows little, and RPBE has no dispersion, so it binds large fragments too weakly. A star marks what is adsorbed. Each fragment is alone in its cell on a clean face, where a film that grows is crowded and rough. Energies are electronic, with no zero-point energy unless they say so. The slab is Mo84, with its lowest 42 atoms held, in a cell of 1.20 nm² by 25 Å, with a dipole correction. Its k-mesh is 2×2 shifted for structures and 3×3 shifted for energies, which are extrapolated from a Gaussian smearing of 0.2 eV. Each energy had a search for lower electronic states. rev-vdW-DF2's also tested for a magnet, and the other methods have spin only where it found one. Free molecules and solids were relaxed in rev-vdW-DF2 too, in cells and meshes of their own, and each method has one cutoff for them and the slab. Atoms count as bonded within 1.22 times the sum of their covalent radii plus 0.1 Å, and hollows of different stacking aren't told apart. Wavenumbers are with the slab held still, so by the reduced mass the stretch of a bond to one of its atoms is too low, by up to about half where that atom is much the lighter.", "search": "The learned potential PET-MAD relaxed 112 starts, which were made by docking it at random sites. It then tried 64 changes to the lowest. Another learned potential relaxed 144 more starts. DFT relaxed 2 of the proposed structures.", "known_errors": ["Against 9 binding energies of H, O and small molecules on Ru, Rh and Ir, derived from measurements, the mean absolute error was 0.33 eV (29% of the mean size) in rev-vdW-DF2, 0.49 (43%) in r²SCAN+rVV10, 0.33 (29%) in optB88-vdW and 0.29 (25%) in RPBE. In rev-vdW-DF2, all of them were too strong. RPBE's error is mostly that of NH₃ and two alkanes, which it binds too weakly or not at all. In rev-vdW-DF2, 7 differences between them of over 0.2 eV (0.61 on average) were 25% off, and 100% had the right sign. So rev-vdW-DF2 missed our pass mark (0.2 eV and 25%, with differences under 50% off and 85% right in sign). Trends between faces are barely tested. No measured case had a halogen, a precursor or a large ligand, or was on Mo or a compound.", "A random 75 early fragments were searched again, about three times as hard and from another seed. In rev-vdW-DF2 that found a state over 0.1 eV lower (3% of a mean formation energy) in 6 of them, by at most 0.8 eV. The larger ones among them had had about 50 to 65 starts on PET-MAD, where later ones have 112."], "first_starts_that_became_something_else_on_PET-MAD": {"SiF2* + H*": 27, "SiHF* + F*": 2, "SiF* + F* + H*": 2}, "formation_energy_eV": {"reaction": "2 HF(g) + SiH4(g) → SiHF2* + 2.5 H2(g)", "rev-vdW-DF2": -4.55, "r²SCAN+rVV10": -5.07, "optB88-vdW": -4.51, "RPBE": -3.64, "range": "1.43 eV, 32% of their mean size (0.56 eV without RPBE)", "signs": "agree"}, "in_rev-vdW-DF2": {"bonded": "F to 1 Mo (×2); Si to 6 Mo; H to 1 Mo", "bonds_to_the_slab_Å": {"F1–Mo(s)": [2.35], "Si2–Mo(s)": [2.47, 2.6, 2.89, 2.9, 3.04, 3.06], "H3–Mo(s)": [1.93], "F4–Mo(s)": [2.35]}, "own_bonds_Å": {"F1–Si2": 1.71, "Si2–H3": 1.63, "Si2–F4": 1.71}, "bader_charge_e": -0.85, "bader_charges_e": {"F1": -0.86, "Si2": 1.48, "H3": -0.61, "F4": -0.86}, "work_function_eV": {"clean": 4.27, "with_it": 4.51}, "d_band_centre_of_the_bonded_atoms_when_clean_eV": -0.16, "largest_move_of_a_slab_atom_Å": 0.09, "wavenumbers_cm-1": "101 140 157 173 214 273 365 549 589 613 1280 1425", "poses_and_their_eV_above_it_on_the_structures_mesh": [["F to 1 Mo (×2); Si to 6 Mo; H to 1 Mo", 0.0], ["Si to 3 Mo; H to 1 Mo; F to 1 Mo", 0.43]], "structure_Å": "F1 0.00 0.00 1.97; Si2 -1.39 0.24 0.99; H3 -1.87 1.61 1.74; F4 -2.32 -0.81 1.98; Mo(s) 1.27 -0.42 0.04; Mo(s) -1.32 0.07 -1.47; Mo(s) -3.88 0.58 -0.71; Mo(s) 0.38 2.05 -0.72; Mo(s) -2.19 2.54 0.09; Mo(s) -3.06 -1.92 0.05"}, "run_times": ["a search for a fragment's poses with the learned potential PET-MAD (88 atoms): 632 s on 16 vCPUs (Intel Xeon).", "relaxations with a learned potential, and not DFT (88 atoms): 29 s on one shared H100.", "rev-vdW-DF2 relaxation of a slab, 3 runs (84 to 88 atoms): 71 to 169 s each on 16 vCPUs (AMD EPYC, Intel Xeon).", "rev-vdW-DF2 single point on a slab, with a search for lower electronic states, 3 runs (84 to 88 atoms): 55 to 929 s each on 16 vCPUs (AMD EPYC, Intel Xeon).", "r²SCAN+rVV10 single point on a slab, with a search for lower electronic states, 2 runs (84 to 88 atoms): 183 to 299 s each on 16 vCPUs (AMD EPYC).", "optB88-vdW single point on a slab, with a search for lower electronic states, 2 runs (84 to 88 atoms): 81 to 105 s each on 16 vCPUs (AMD EPYC, Intel Xeon).", "RPBE single point on a slab, with a search for lower electronic states, 2 runs (84 to 88 atoms): 73 to 168 s each on 16 vCPUs (AMD EPYC, Intel Xeon).", "rev-vdW-DF2 force constants of an adsorbate by finite differences in the DFT code (88 atoms): 1,446 s on 16 vCPUs (Intel Xeon)."]}